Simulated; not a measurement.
{"formula": "Li2HfI6", "space_group": "R-3", "property": "Bader charges", "method": {"name": "r²SCAN+rVV10, with Bader's analysis of the density", "program": "our DFT code", "known_error": "In our tests on over 100 crystals, our DFT code's and VASP's mean charges of an element differed by 0.01 e in the median, and by about 0.3 e at most, in perchlorates, where our DFT code's match a calculation with all the electrons."}, "notes": ["A Bader charge is not an oxidation state: in a salt it's usually smaller, and in an alloy it also counts how the atoms share the space.", "Our own script averages the atoms' charges, and gives any maximum of the density on a bond between two like atoms of a non-metal or metalloid to those atoms.", "The values leave out spin–orbit coupling.", "The remaining notes are on the crystal's structure and ground state.", "The gap of a halide in r²SCAN+rVV10 is typically 25 to 35% too narrow, by our tests.", "With spin–orbit coupling a gap in r²SCAN+rVV10 is usually too narrow, so it needn't be nearer the real one than the gap without."], "values": {"mean_charges_e": {"Li": 0.9, "Hf": 2.1, "I": -0.65}, "mean_basin_volumes_Å3": {"Li": 4.1, "Hf": 14.0, "I": 47.0}}, "structure": {"cell": {"a": 7.196, "c": 20.359}, "sites": [["Li", "6c", 0, 0, 0.3327], ["Hf", "3a", 0, 0, 0], ["I", "18f", 0.0019, 0.3223, 0.0818]], "relaxed_in": "r²SCAN+rVV10", "starting_structure": "a calculated one, made by putting other elements into a structure from the Materials Project or the Crystallography Open Database and relaxing it with the learned potential PET-OMat"}, "ground_state": {"method": "r²SCAN+rVV10", "program": "our DFT code", "energy_above_hull_meV_per_atom": 0, "magnetic_order": "none"}, "run_times": {"this_property": ["Our DFT code, r²SCAN+rVV10 single point with Bader charges (9 atoms, 162 k-points): 60 s on 4 vCPUs (Intel Xeon)."]}}